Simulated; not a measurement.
{"formula": "Ti6IrN", "space_group": "P-1", "property": "electric field gradients and quadrupole couplings", "method": {"name": "r²SCAN", "program": "dft", "known_error": "These runs use's own PAW data, which differ from the ground state's."}, "notes": ["The gradients are for atoms at rest. Vzz is the tensor's principal value of largest size. A coupling is the size of eQVzz/h, for the isotope's tabulated quadrupole moment Q (Stone, IAEA, INDC(NDS)-0833, 2021). A site's number counts its element's sites in the structure's order.", "Spin–orbit coupling is left out, which can move the gradients at and beside Ir. In our tests it moved some heavy elements' by next to nothing, and Bi's in Bi₂Se₃ by over half."], "caution": "Some of these results are doubtful; see the notes after them.", "structure": {"cell": {"a": 4.643, "b": 5.254, "c": 5.344, "alpha": 97.25, "beta": 113.01, "gamma": 90.94}, "sites": [["Ti", "2i", 0.0957, 0.6171, 0.2456], ["Ti", "2i", 0.2715, 0.1727, 0.5311], ["Ti", "2i", 0.4363, 0.7081, 0.8413], ["Ir", "1a", 0, 0, 0], ["N", "1h", 0.5, 0.5, 0.5]], "relaxed_in": "r²SCAN", "starting_structure": "a calculated one from the Alexandria database"}, "values": {"sites": {"Ti1": {"Vzz_1e21_V_per_m2": -6.6, "asymmetry": 0.49, "isotope": "49Ti", "quadrupole_coupling_size_MHz": 39.4, "highest_NQR_line_MHz": 8.23}, "Ti2": {"Vzz_1e21_V_per_m2": -4.8, "asymmetry": 0.58, "isotope": "49Ti", "quadrupole_coupling_size_MHz": 28.7, "highest_NQR_line_MHz": 5.93}, "Ti3": {"Vzz_1e21_V_per_m2": 1.21, "asymmetry": 0.88, "isotope": "49Ti", "quadrupole_coupling_size_MHz": 7.26, "highest_NQR_line_MHz": 1.42}, "Ir": {"Vzz_1e21_V_per_m2": 24.8, "asymmetry": 0.2, "Vzz_axis": "at 20° to its shortest bond (to Ti)", "isotope": "191Ir", "quadrupole_coupling_size_MHz": 489, "highest_NQR_line_MHz": 246}, "N": {"Vzz_1e21_V_per_m2": -1.48, "asymmetry": 0.56, "isotope": "14N", "quadrupole_coupling_size_MHz": 0.732, "highest_NQR_line_MHz": 0.652}}}, "ground_state": {"method": "r²SCAN", "program": "dft", "energy_above_hull_meV_per_atom": 52, "magnetic_order": "none"}, "notes_on_the_results": {"notes": ["By Löwdin's projections in the DFT code, Ir's d orbitals hold 7.97 electrons, and dxy + dx²−y² − (dxz + dyz)/2 − dz² is +0.03, with z along the axis of Vzz. These counts move charge from anions to cations, so they compare only between sites with like neighbours, and to about 0.03 electron. A positive imbalance makes Vzz more positive, but uneven p orbitals, which aren't counted, often outweigh it.", "The gradient at Ir is less sure than the known error says.", "At Ti1, Ti2, Ti3 and N, a coarser mesh of k-points may change the gradient by up to a quarter, or by 0.04 × 10²¹ V/m² where it is small.", "Where the asymmetry is near 1, Vzz's sign and axis say little."]}, "run_times": {"this_property": ["r²SCAN single point with electric field gradients (8 atoms, 3,510 k-points): 2.0 min on 16 vCPUs (Intel Xeon).", "r²SCAN single point with electric field gradients on a coarser k-mesh as a check (8 atoms, 1,680 k-points): 64 s on 16 vCPUs (Intel Xeon).", "r²SCAN single point (8 atoms, 810 k-points): 23 s on 16 vCPUs (AMD EPYC).", "Together these used 55 vCPU-minutes."]}}